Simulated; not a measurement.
{"formula": "Ag3ZnF6", "space_group": "P2_1/c", "property": "electric field gradients and quadrupole couplings", "method": {"name": "r²SCAN", "program": "dft", "known_error": "In our tests on 74 crystals, none a known magnet or with a U, 83 quadrupole couplings lay typically 10% from the measured ones, but small ones can be far off, and in four salts with nearly degenerate d orbitals Fe's Mössbauer splittings were mostly 1.6 to 3 times too large."}, "notes": ["The gradients are for atoms at rest. Vzz is the tensor's principal value of largest size. A coupling is the size of eQVzz/h, for the isotope's tabulated quadrupole moment Q (Stone, IAEA, INDC(NDS)-0833, 2021). A site's number counts its element's sites in the structure's order.", "The gradients are those of the magnetic state, whose order, uneven filling of the orbitals or slight distortion can give a site a gradient or an asymmetry that the structure's symmetry forbids. Where it makes a site's atoms differ, the largest is given. An NQR line leaves out the hyperfine field of that order, which would split it.", "The remaining notes are on the crystal's structure and ground state.", "r²SCAN can choose the wrong magnetic order, or give one to a crystal that really has none."], "caution": "The crystal's structure or ground state is in some doubt; see the notes after the results.", "structure": {"cell": {"a": 5.454, "b": 5.71, "c": 10.047, "beta": 119.99}, "sites": [["Ag", "2a", 0, 0, 0], ["Ag", "4e", 0.2711, 0.0609, 0.7555], ["Zn", "2d", 0.5, 0, 0.5], ["F", "4e", 0.1838, 0.035, 0.2884], ["F", "4e", 0.2596, 0.6974, 0.0635], ["F", "4e", 0.373, 0.203, 0.0629]], "relaxed_in": "r²SCAN", "starting_structure": "a calculated one from the Alexandria database"}, "values": {"sites": {"Ag1": {"Vzz_1e21_V_per_m2": -13.7, "asymmetry": 0.13}, "Ag2": {"Vzz_1e21_V_per_m2": 3.96, "asymmetry": 0.58}, "Zn": {"Vzz_1e21_V_per_m2": -4.17, "asymmetry": 0.08, "Vzz_axis": "towards a neighbouring F", "isotope": "67Zn", "quadrupole_coupling_size_MHz": 12.3, "highest_NQR_line_MHz": 3.68}, "F1": {"Vzz_1e21_V_per_m2": 5.38, "asymmetry": 0.8}, "F2": {"Vzz_1e21_V_per_m2": 10.2, "asymmetry": 0.39}, "F3": {"Vzz_1e21_V_per_m2": 8.93, "asymmetry": 0.38}}}, "ground_state": {"method": "r²SCAN", "program": "dft", "energy_above_hull_meV_per_atom": 15, "magnetic_order": "antiferromagnetic"}, "notes_on_the_results": {"notes": ["Among the atoms of Zn, Vzz lies along 2 different directions.", "The remaining notes are on the crystal's structure and ground state.", "Without a U, the gap in r²SCAN of a compound with moments on an open d shell can be several times too narrow."]}, "run_times": {"this_property": ["r²SCAN single point with electric field gradients (40 atoms, 80 k-points, spin-polarised): 94 s on 16 vCPUs (AMD EPYC)."]}}